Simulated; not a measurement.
{"material": "Sb on BP(001)", "family": "semiconductors under one contact", "design": {"semiconductor": "BP", "face": "(001)", "contact": "Sb"}, "name": "Sb on BP(001)", "semiconductor": "BP", "semiconductor_face": "(001)", "contact": "Sb", "contact_structure": "arsenic type", "contact_space_group": "R-3m", "spin": "none, so any magnetic order is left out", "terminating_element": null, "segregated_element": null, "method": "Periodic cells of alternating semiconductor and contact, each with two interfaces and its own orientation of the contact, which takes the strain. The learned potential PET-MAD chose each cell's endings and arrangement. Our DFT code then relaxed all but the semiconductor's middle in r²SCAN (PAW, 480 eV). A barrier joins r²SCAN's Fermi level to the bulk's HSE06 band edges through the electrostatic potential in that middle, with spin–orbit coupling in the valence edge. It and the interface energy are means of the cell's two interfaces. The interface energy is against the bulk semiconductor and the strained contact, whose strain energy is the learned potential's, at the chemical potentials given, which are in the middle of any range that is left free, and against the pure element for any added atoms. That with no reservoir has each cell at the potentials that favour it least, of those that the two crystals allow. A relaxation has settled once its forces are under 0.12 eV/Å and the next step promises under 0.03 eV, or once they are under 0.35 eV/Å and two steps have gained under 0.03 eV.", "check_against_measurements": {"summary": "The calculated electron barriers were compared with 84 published values, for cleanly laid metals and a few silicides on 16 semiconductors, and their difference between two semiconductors under one contact was 0.42 eV off (root mean square), or 0.38 eV without two partly finished cases. Diamond, SiC, GaN and ZnO were then set aside, as their barriers had been 0.6 to 1.2 eV off in separate checks of changing the contact, and on the other eleven it was 0.30 eV off, against 0.58 eV for predicting none, with barriers that were 0.16 eV too low on average, and nearly 0.4 eV on ZnS, ZnTe and CdTe. The difference between two contacts on one III–V crystal was worse than predicting none, and so was that between two nitrides or other such compounds on Si or Ge. On Ge, counting a later comparison, six of the seven contacts that were calculated under 0.35 eV measure 0.49 to 0.60. The ordered alloys, InAs, GaSb, AlSb, AlP, BP, BAs, BeTe, CdSe, the polar faces of CdS, compound contacts on any of these but Si and Ge, hole barriers, interface energies and the effect of changing the face are unchecked.", "properties": {"electron barrier": {"bar": "missed, with an error in a change of 0.42 eV, against a bar of 0.40 and 1.50 for predicting no change, once two partly finished cases are counted", "least_change_taken_as_resolved": "0.45 eV"}}, "failed": {"a barrier's change between two contacts on one III–V crystal": "an error in a change of 0.22 eV, against a bar of 0.40 and 0.17 for predicting no change", "a barrier's change between two nitrides or other such compounds on Si or Ge": "an error in a change of 0.36 eV, against a bar of 0.40 and 0.26 for predicting no change"}}, "notes": ["with one cell, the barrier is that of the arrangement found, and another search could give a different one", "every interface is clean and at 0 K; the search lets the outer 3 to 4 Å of each crystal mix, which for a reactive metal can take up most or all of the contact, as that may be only 11 Å thick", "the search is short and can miss the lowest arrangement, and the barriers have no image lowering or band bending", "the k-mesh is shifted to leave out the zone's centre, so states at a band's very edge aren't sampled; a negative barrier means that the Fermi level lies in the band, and its size is rough", "VASP supplied the band edges' small steps from the k-mesh to the true extrema, and the spin–orbit shift"], "caution": "Some of these results are doubtful; see the notes after them.", "electron_barrier_eV": 0.74, "hole_barrier_eV": 1.21, "hse06_band_gap_eV": 1.95, "interface_energy_J_per_m2": 1.26, "interface_energy_with_no_reservoir_J_per_m2": 1.64, "values_are": "means over the cells", "cells_without_a_result": 0, "barrier_standard_error_eV": 0.14, "barrier_standard_error_is": "from the 0.14 eV by which such a contact's cells usually scatter", "chemical_potentials_against_the_elements_eV": {"B": -0.48, "P": -0.48, "Sb": 0.0}, "cells": [{"contact_face": "(01-12)", "contact_strains_percent": [4.4, -1.6], "area_angstrom2": 41.1, "formula": "B40P44Sb20", "electron_barrier_eV": 0.74, "hole_barrier_eV": 1.21, "interface_energy_J_per_m2": 1.26, "k_mesh": [4, 4, 1], "largest_force_eV_per_angstrom": 0.103, "relaxation_settled": true, "thickest_mixed_layer_angstrom": 0.0, "contact_atoms": 20, "contact_atoms_over_3.6_angstrom_from_the_semiconductors": 12, "structure_from_the_learned_potential": {"lattice_angstrom": [[6.409, 0.0, 0.0], [0.0, 6.409, 0.0], [3.037, -0.176, 40.426]], "species": ["Sb", "Sb", "Sb", "Sb", "P", "P", "P", "P", "B", "B", "B", "B", "P", "P", "P", "P", "B", "B", "B", "B", "P", "P", "P", "P", "B", "B", "B", "B", "P", "P", "P", "P", "B", "B", "B", "B", "P", "P", "P", "P", "B", "B", "B", "B", "P", "P", "P", "P", "B", "B", "B", "B", "P", "P", "P", "P", "B", "B", "B", "B", "P", "P", "P", "P", "B", "B", "B", "B", "P", "P", "P", "P", "B", "B", "B", "B", "P", "P", "P", "P", "B", "B", "B", "B", "P", "P", "P", "P", "Sb", "Sb", "Sb", "Sb", "Sb", "Sb", "Sb", "Sb", "Sb", "Sb", "Sb", "Sb", "Sb", "Sb", "Sb", "Sb"], "cartesian_positions_angstrom": [[3.105, 1.538, -15.092], [6.312, 4.727, -15.114], [0.118, 1.704, -15.135], [3.328, 4.893, -15.109], [3.2, 2.077, -12.43], [6.404, 4.324, -12.424], [3.217, 4.34, -12.431], [0.012, 2.078, -12.425], [1.606, 4.721, -11.355], [4.812, 1.689, -11.355], [4.81, 4.714, -11.338], [1.605, 1.697, -11.339], [1.606, 6.41, -10.322], [4.81, 6.41, -10.322], [1.606, 3.21, -10.101], [4.808, 3.2, -10.1], [6.413, 6.409, -9.148], [3.208, 6.411, -9.149], [6.412, 3.205, -9.004], [3.207, 3.206, -9.002], [3.206, 1.575, -7.94], [6.412, 1.574, -7.94], [6.411, 4.835, -7.939], [3.208, 4.837, -7.94], [1.605, 1.583, -6.805], [4.808, 1.583, -6.806], [1.605, 4.829, -6.806], [4.809, 4.829, -6.804], [1.604, 0.001, -5.655], [1.603, 3.206, -5.686], [4.81, 0.001, -5.655], [4.809, 3.205, -5.686], [3.206, 3.205, -4.543], [3.207, 0.001, -4.526], [6.41, 3.205, -4.542], [6.412, 0.0, -4.526], [3.205, 4.807, -3.399], [3.205, 1.602, -3.399], [6.409, 4.807, -3.399], [6.409, 1.602, -3.399], [4.807, 1.602, -2.266], [4.807, 4.807, -2.266], [1.602, 1.602, -2.266], [1.602, 4.807, -2.266], [4.807, 3.205, -1.133], [4.807, 0.0, -1.133], [1.602, 3.205, -1.133], [1.602, 0.0, -1.133], [0.0, 0.0, 0.0], [0.0, 3.205, 0.0], [3.205, 0.0, 0.0], [3.205, 3.205, 0.0], [0.0, 1.602, 1.133], [0.0, 4.807, 1.133], [3.205, 1.602, 1.133], [3.205, 4.807, 1.133], [1.602, 4.807, 2.266], [1.602, 1.602, 2.266], [4.807, 4.807, 2.266], [4.807, 1.602, 2.266], [1.602, 0.0, 3.399], [1.602, 3.205, 3.399], [4.807, 0.0, 3.399], [4.807, 3.205, 3.399], [3.204, 3.206, 4.533], [3.204, 0.0, 4.534], [-0.0, 3.205, 4.534], [-0.0, 0.001, 4.533], [3.192, 4.806, 5.668], [3.214, 1.603, 5.668], [0.009, 4.808, 5.668], [-0.013, 1.601, 5.668], [1.6, 1.602, 6.762], [4.804, 4.807, 6.762], [4.805, 1.603, 6.844], [1.601, 4.807, 6.843], [1.597, 3.14, 7.94], [1.599, 0.064, 7.941], [4.804, 3.269, 7.941], [4.801, 6.345, 7.94], [3.199, 3.206, 9.08], [6.404, 6.411, 9.079], [-0.004, 3.203, 9.093], [3.2, -0.001, 9.094], [2.743, 4.798, 10.163], [5.949, 1.594, 10.162], [0.456, 4.815, 10.158], [3.662, 1.61, 10.159], [3.1, 4.69, 12.85], [6.305, 1.485, 12.855], [3.285, 1.688, 12.826], [0.08, 4.893, 12.83], [0.104, 1.655, 15.998], [3.307, 4.86, 16.002], [3.011, 1.359, 16.016], [6.214, 4.562, 16.015], [6.482, 4.822, 19.066], [3.278, 1.618, 19.056], [3.004, 4.549, 19.075], [6.208, 1.345, 19.084], [6.468, 1.616, 22.127], [3.268, 4.82, 22.132], [2.965, 1.316, 22.146], [6.174, 4.524, 22.148]]}, "structure_relaxed_in_r2scan": {"lattice_angstrom": [[6.409, 0.0, 0.0], [0.0, 6.409, 0.0], [2.695, -0.586, 41.194]], "species": ["Sb", "Sb", "Sb", "Sb", "P", "P", "P", "P", "B", "B", "B", "B", "P", "P", "P", "P", "B", "B", "B", "B", "P", "P", "P", "P", "B", "B", "B", "B", "P", "P", "P", "P", "B", "B", "B", "B", "P", "P", "P", "P", "B", "B", "B", "B", "P", "P", "P", "P", "B", "B", "B", "B", "P", "P", "P", "P", "B", "B", "B", "B", "P", "P", "P", "P", "B", "B", "B", "B", "P", "P", "P", "P", "B", "B", "B", "B", "P", "P", "P", "P", "B", "B", "B", "B", "P", "P", "P", "P", "Sb", "Sb", "Sb", "Sb", "Sb", "Sb", "Sb", "Sb", "Sb", "Sb", "Sb", "Sb", "Sb", "Sb", "Sb", "Sb"], "cartesian_positions_angstrom": [[3.185, 1.634, -15.132], [6.392, 4.758, -15.137], [0.081, 1.692, -15.416], [3.288, 4.899, -15.394], [3.198, 2.096, -12.457], [6.407, 4.308, -12.458], [3.206, 4.378, -12.457], [-0.001, 2.031, -12.454], [1.607, 4.708, -11.366], [4.81, 1.696, -11.365], [4.801, 4.708, -11.363], [1.593, 1.696, -11.36], [1.603, 6.405, -10.331], [4.805, 6.407, -10.333], [1.603, 3.204, -10.117], [4.804, 3.202, -10.118], [6.408, 6.41, -9.16], [3.205, 6.407, -9.158], [6.408, 3.192, -9.016], [3.204, 3.212, -9.012], [3.203, 1.575, -7.952], [6.408, 1.571, -7.946], [6.411, 4.83, -7.956], [3.204, 4.836, -7.948], [1.602, 1.579, -6.811], [4.805, 1.579, -6.811], [1.602, 4.828, -6.812], [4.809, 4.828, -6.815], [1.602, -0.001, -5.659], [1.602, 3.204, -5.689], [4.808, -0.002, -5.66], [4.807, 3.205, -5.691], [3.205, 3.204, -4.546], [3.206, -0.001, -4.529], [6.409, 3.204, -4.545], [6.41, 0.001, -4.528], [3.205, 4.807, -3.399], [3.205, 1.602, -3.399], [6.409, 4.807, -3.399], [6.409, 1.602, -3.399], [4.807, 1.602, -2.266], [4.807, 4.807, -2.266], [1.602, 1.602, -2.266], [1.602, 4.807, -2.266], [4.807, 3.205, -1.133], [4.807, 0.0, -1.133], [1.602, 3.205, -1.133], [1.602, 0.0, -1.133], [0.0, 0.0, 0.0], [0.0, 3.205, 0.0], [3.205, 0.0, 0.0], [3.205, 3.205, 0.0], [0.0, 1.602, 1.133], [0.0, 4.807, 1.133], [3.205, 1.602, 1.133], [3.205, 4.807, 1.133], [1.602, 4.807, 2.266], [1.602, 1.602, 2.266], [4.807, 4.807, 2.266], [4.807, 1.602, 2.266], [1.602, 0.0, 3.399], [1.602, 3.205, 3.399], [4.807, 0.0, 3.399], [4.807, 3.205, 3.399], [3.206, 3.204, 4.537], [3.205, 0.002, 4.538], [0.0, 3.207, 4.538], [0.001, -0.001, 4.537], [3.194, 4.808, 5.672], [3.216, 1.604, 5.679], [0.013, 4.809, 5.68], [-0.009, 1.603, 5.671], [1.598, 1.605, 6.772], [4.803, 4.81, 6.77], [4.816, 1.606, 6.849], [1.612, 4.811, 6.853], [1.613, 3.145, 7.952], [1.614, 0.069, 7.954], [4.819, 3.272, 7.95], [4.818, 6.35, 7.95], [3.215, 3.219, 9.097], [6.419, 6.421, 9.098], [0.009, 3.203, 9.103], [3.216, -0.003, 9.102], [2.807, 4.811, 10.18], [6.011, 1.606, 10.18], [0.503, 4.816, 10.182], [3.708, 1.613, 10.18], [3.272, 4.793, 13.112], [6.476, 1.589, 13.111], [3.391, 1.667, 12.87], [0.187, 4.871, 12.872], [0.097, 1.575, 16.157], [3.302, 4.778, 16.156], [3.14, 1.424, 16.383], [6.345, 4.625, 16.386], [6.374, 4.683, 19.367], [3.171, 1.48, 19.361], [3.015, 4.536, 19.548], [6.219, 1.326, 19.55], [6.254, 1.385, 22.536], [3.05, 4.584, 22.535], [2.879, 1.214, 22.761], [6.084, 4.428, 22.771]]}}], "notes_on_the_results": {"notes": ["in cell 1 the two interfaces together are rich in the semiconductor's anions, as the search could choose among a face's endings and add atoms; a real contact with fewer to draw on could have another barrier", "the search could add or remove atoms at the chemical potentials given, as if from a reservoir, and the interface energy includes what that gained; had the two crystals been their only source, with pure elements left over, the same cells would give 1.64 J/m², or less if those elements reacted in turn"]}, "run_times": ["structure search with the learned potential PET-MAD (104 atoms): 681 s on 16 vCPUs (AMD EPYC).", "r²SCAN relaxation in our DFT code (104 atoms): 188 s on 16 vCPUs (Intel Xeon).", "r²SCAN single point in our DFT code (104 atoms): 227 s on 16 vCPUs (Intel Xeon)."]}